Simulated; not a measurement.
{"step": "Mo(C2H5)F4* + H* → MoF4* + C2H6*", "face": "Mo(110)", "about": "Part of a network of reactions for the thermal atomic layer deposition of Mo on itself. The slab was cut from the crystal at rev-vdW-DF2's lattice (a = 3.149 Å), and is 6.7 Å thick, with its lowest 50% of atoms held. In rev-vdW-DF2's tests of this slab with Cl, CO and an adatom, a finer k-mesh than the energies' moved an energy of adsorption by up to 0.03 eV (1.5%), a wider cell (where the site was the same) by 0.02 eV (0.8%), and more held layers by 0.02 eV (0.9%), where the percentages are of those energies' mean size. ", "method": "Plane-wave PAW DFT in our DFT code. rev-vdW-DF2 made the structures and vibrations, from starts that learned potentials proposed, and r²SCAN+rVV10, optB88-vdW and RPBE are single points on those structures. optB88-vdW is close kin to rev-vdW-DF2, so their agreement shows little, and RPBE has no dispersion, so it binds large fragments too weakly. A star marks what is adsorbed. Each fragment is alone in its cell on a clean face, where a film that grows is crowded and rough. Energies are electronic, with no zero-point energy unless they say so. The slab is Mo64, with its lowest 32 atoms held, in a cell of 1.12 nm² by 25 Å, with a dipole correction. Its k-mesh is 2×2 shifted for structures and 3×3 for energies, which are extrapolated from a Gaussian smearing of 0.2 eV. Each energy had a search for lower electronic states. rev-vdW-DF2's also tested for a magnet, and the other methods have spin only where it found one. Wavenumbers are with the slab held still, so by the reduced mass the stretch of a bond to one of its atoms is too low, by up to about half where that atom is much the lighter. Reactants and products are each at their lowest found, and apart, from runs that aren't among those timed here. Atoms count as bonded within 1.22 times the sum of their covalent radii plus 0.1 Å, and hollows of different stacking aren't told apart.", "search": "The learned potential PET-MAD began 18 scans and 40 guesses with the bonds half made, and refined the lowest, which it also tried at 24 other places. Another learned potential climbed from 32 copies of the lowest tops. DFT tried 4 of the lowest paths, and a lower one may exist. Moves between sites and conformers are taken to be faster than the step. One calculator jumped between all these structures, which is the likely cause of any warning on its trajectory's energy.", "known_errors": ["Against 15 barriers of small molecules on Ru, Rh, Ir and NiAl, derived from measurements (three are those of functionals that match molecular beams, one of them RPBE), the mean absolute error was 0.41 eV (46% of the mean size) in rev-vdW-DF2, 0.50 (55%) in r²SCAN+rVV10, 0.35 (39%) in optB88-vdW and 0.16 (18%) in RPBE. On average rev-vdW-DF2 put the 7 from the gas 0.56 eV (77%) too low, the 5 splittings on the surface 0.29 eV (31%) too low and the 3 recombinations 0.28 eV (22%) too high. In rev-vdW-DF2, 29 differences between them of over 0.2 eV (0.87 on average) were 58% off, and 86% had the right sign. So rev-vdW-DF2 missed our pass mark (0.2 eV and 25%, with differences under 50% off and 85% right in sign). RPBE met it. Trends between faces are barely tested. No measured case had a halogen, a precursor or a large ligand, or was on Mo or a silicide.", "In all 26 whole reactions that were checked against tabulated enthalpies (of metal halides, carbonyls and RuO₄), all four methods put the way from the gaseous precursor to the film too far uphill, by a mean 1.6 to 1.9 eV a molecule (47% to 57% of the mean size). Their spread doesn't show this error, and how it's shared among the steps is unknown.", "A random 162 steps were searched again on PET-MAD alone, about three times as hard and from another seed. In rev-vdW-DF2 its top was over 0.1 eV lower (about 14% of a typical barrier) in 24, and that much higher in 11. Only 10 of the lower ones were converged saddles that lead to the products, and those were at most 0.5 eV lower.", "As a test of the program alone, VASP made r²SCAN+rVV10 single points on the same structures for 1099 steps of smaller fragments without spin. Its barriers differed from our DFT code's by a mean 0.004 eV (0.6% of their mean size), and by at most 0.03."], "outcome": "The top is a saddle that was converged on DFT's forces, with a negative curvature along its mode. DFT relaxations from its two sides gave the structures before and after it. Those could stop at 0.05 eV/Å, so either may be a shelf and no true minimum.", "top_above_the_reactants_eV": {"rev-vdW-DF2": 1.14, "r²SCAN+rVV10": 1.16, "optB88-vdW": 1.03, "RPBE": 1.11, "range": "0.13 eV, 12% of their mean size (0.13 eV without RPBE)"}, "reaction_energy_eV": {"rev-vdW-DF2": 0.01, "r²SCAN+rVV10": 0.08, "optB88-vdW": -0.12, "RPBE": -0.41, "range": "0.49 eV, 316% of their mean size (0.20 eV without RPBE)", "signs": "differ"}, "rates": {"about": "By transition-state theory, at kT/h over the highest in free energy of the top and the two sides, with no tunnelling, diffusion or count of equivalent paths. Where two fragments meet, a constant is per site, and is to be multiplied by both coverages. The adsorbate's atoms vibrate harmonically on a rigid slab, with imaginary modes and those under 50 cm⁻¹ raised to that, which understates the entropy of what is loosely bound.", "°C": [200, 300, 400], "forward": {"rev-vdW-DF2_zero_point_change_to_the_top_eV": 0.04, "rev-vdW-DF2_prefactor_over_the_top_at_300_°C_per_s": "9.7e+12", "log10_rate_constant_per_s": {"rev-vdW-DF2": [0.3, 2.6, 4.1], "r²SCAN+rVV10": [0.2, 2.4, 4.0], "optB88-vdW": [1.5, 3.5, 5.0], "RPBE": [0.7, 2.8, 4.4], "range": [1.3, 1.1, 1.0], "range_without_RPBE": [1.3, 1.1, 1.0]}}, "backward": {"rev-vdW-DF2_zero_point_change_to_the_top_eV": -0.1, "rev-vdW-DF2_prefactor_over_the_top_at_300_°C_per_s": "3.5e+10", "log10_rate_constant_per_s": {"rev-vdW-DF2": [-0.5, 1.4, 2.7], "r²SCAN+rVV10": [0.1, 1.9, 3.2], "optB88-vdW": [-0.7, 1.3, 2.6], "RPBE": [-4.6, -2.0, -0.1], "range": [4.7, 3.9, 3.3], "range_without_RPBE": [0.8, 0.6, 0.6]}}}, "in_rev-vdW-DF2": {"apart": {"Mo(C2H5)F4*": "Mo to 4 Mo; C to 2 Mo; H to 1 Mo; F to 1 Mo (×3)", "H*": "H to 3 Mo", "MoF4*": "Mo to 4 Mo; F to 1 Mo (×4)", "C2H6*": "no bond to the slab"}, "along_the_path": {"before": {"eV_against_the_top_on_the_structures_mesh": -0.81, "parting_Mo1–C2_Å": 2.13, "forming_C2–H13_Å": 2.79, "bonded": "Mo to 4 Mo; F to 1 Mo (×4); H to 3 Mo"}, "top": {"eV_against_the_top_on_the_structures_mesh": 0.0, "parting_Mo1–C2_Å": 2.29, "forming_C2–H13_Å": 1.47, "bonded": "Mo to 4 Mo; F to 1 Mo (×4); H to 1 Mo"}, "after": {"eV_against_the_top_on_the_structures_mesh": -1.1, "parting_Mo1–C2_Å": 3.05, "forming_C2–H13_Å": 1.11, "bonded": "Mo to 4 Mo; F to 1 Mo (×4)"}}, "at_the_top": {"bonds_to_the_slab_Å": {"Mo1–Mo(s)": [2.41, 3.06, 3.12, 3.33], "F9–Mo(s)": [2.17], "F10–Mo(s)": [2.16], "F11–Mo(s)": [2.17], "F12–Mo(s)": [2.11], "H13–Mo(s)": [2.16]}, "own_bonds_Å": {"Mo1–C2": 2.29, "C2–C5": 1.52, "Mo1–F9": 2.08, "Mo1–F10": 2.24, "Mo1–F11": 2.0, "Mo1–F12": 2.06, "Mo1–H13": 1.86}, "bader_charge_e": -1.5, "bader_charges_e": {"Mo1": 1.4, "C2": -0.21, "C5": 0.03, "F9": -0.69, "F10": -0.71, "F11": -0.67, "F12": -0.67}, "work_function_eV": {"clean": 4.84, "with_it": 4.39}, "d_band_centre_of_the_bonded_atoms_when_clean_eV": -0.21, "largest_move_of_a_slab_atom_Å": 0.19, "wavenumbers_cm-1": "876i 66 71 81 98 129 158 198 212 224 250 266 278 296 314 318 326 345 371 394 423 467 686 838 917 997 1069 1158 1208 1353 1376 1414 1428 1486 2784 2849 2967 3018 3040", "structure_Å": "Mo1 0.00 0.00 2.15; C2 0.16 1.94 3.36; H3 0.01 1.18 4.16; H4 1.20 2.27 3.40; C5 -0.84 3.07 3.51; H6 -0.71 3.82 2.71; H7 -0.67 3.59 4.46; H8 -1.88 2.72 3.48; F9 -1.94 0.73 2.24; F10 2.15 0.64 2.15; F11 1.17 -1.63 2.22; F12 -1.29 -1.61 2.18; H13 0.13 1.84 1.89; Mo(s) -1.56 -1.75 0.09; Mo(s) -2.49 0.92 0.15; Mo(s) 1.29 -1.81 0.06; Mo(s) 0.32 0.91 -0.06; Mo(s) 3.01 0.84 0.19"}}, "run_times": ["a search for a fragment's poses with the learned potential PET-MAD (76 atoms): 1,087 s on 16 vCPUs (Intel Xeon).", "a search for a step's saddles with the learned potential PET-MAD (77 atoms): 1,126 s on 16 vCPUs (AMD EPYC).", "rev-vdW-DF2 search for a saddle and its ends in our DFT code, with the learned potential PET-MAD choosing the steps, 2 runs (77 atoms): 1,032 to 1,527 s each on 16 vCPUs (AMD EPYC).", "rev-vdW-DF2 relaxation of a slab in our DFT code (64 atoms): 29 s on 16 vCPUs (AMD EPYC).", "rev-vdW-DF2 single point on a slab in our DFT code, with a search for lower electronic states, 3 runs (64 to 77 atoms): 20 to 408 s each on 16 vCPUs (AMD EPYC).", "r²SCAN+rVV10 single point on a slab in our DFT code, with a search for lower electronic states, 2 runs (64 to 77 atoms): 147 to 166 s each on 16 vCPUs (AMD EPYC).", "optB88-vdW single point on a slab in our DFT code, with a search for lower electronic states, 2 runs (64 to 77 atoms): 41 to 208 s each on 16 vCPUs (AMD EPYC, Intel Xeon).", "RPBE single point on a slab in our DFT code, with a search for lower electronic states, 2 runs (64 to 77 atoms): 45 to 54 s each on 16 vCPUs (AMD EPYC).", "searches for saddles and their ends with a learned potential, and not DFT (77 atoms): 27 s on one shared H100.", "rev-vdW-DF2 force constants of an adsorbate by finite differences in our DFT code, 3 runs (77 atoms): 827 to 1,565 s each on 16 vCPUs (Intel Xeon)."]}